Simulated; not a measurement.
{"formula": "K2Te3", "space_group": "Pnma", "property": "point defect", "of": {"defect": "N on Te's site", "site": ["Te", "4c", 0.0169, 0.25, 0.696]}, "method": {"name": "HSE06 supercell at one k-point, with the atoms held where r²SCAN+rVV10 left them after a search in PBEsol, and corrected for its size", "program": "VASP 6.6.1, with our DFT code for the band gap and the permittivities, and pydefect 0.10.1 for the correction"}, "notes": ["Only the nearest neighbours are listed, so longer bonds may be left out.", "The remaining notes are on the crystal's structure and ground state.", "Without spin–orbit coupling, a narrow gap in r²SCAN+rVV10 of a compound of Sb, Te, Hg or Tl can be too wide as well as too narrow."], "caution": "Some of these results are doubtful; see the notes after them.", "values": {"host_band_gap_eV": 1.26, "stable_charges": null, "transition_levels": [{"charges": "+1/-1", "above_valence_band_eV": null, "below_conduction_band_eV": null}]}, "structure": {"cell": {"a": 15.983, "b": 10.077, "c": 4.569}, "sites": [["K", "8d", 0.1232, 0.0296, 0.2199], ["Te", "4c", 0.0169, 0.25, 0.696], ["Te", "4c", 0.2392, 0.25, 0.7915], ["Te", "4c", 0.3767, 0.25, 0.1882]], "relaxed_in": "r²SCAN+rVV10", "starting_structure": "a measured one from the Crystallography Open Database"}, "ground_state": {"method": "r²SCAN+rVV10", "program": "our DFT code", "energy_above_hull_meV_per_atom": 0, "magnetic_order": "none"}, "notes_on_the_results": {"notes": ["Charges from +1 to −1 were calculated, in a supercell of 60 atoms whose images lie 10.1 Å apart. There, at one mean-value k-point, away from Γ, VASP relaxed eleven defect structures with PBEsol, and then, with r²SCAN+rVV10, the best at each charge that the defect held. A relaxation stops, often at its first step in the second functional, once it is predicted to gain under 4 meV more in the first or 8 meV in the second, and that gain is counted. One that runs out of steps may have up to 50 meV left. The size correction (after Kumagai and Oba) uses a static permittivity of 5 to 20 by axis. Of three sites it is on the one that is lowest at a charge of −1, by 0.06 and 0.10 eV in PBEsol. Its other charges were started only there, and on another site its levels may differ.", "VASP then ran HSE06 on two of the defect's structures and on the perfect cell, with the atoms held. Those are the states that were stable in r²SCAN or might become so, and the hybrid hasn't tested any other charge. The valence-band top is the perfect cell's highest level, moved by r²SCAN's step from its k-point to the true top, and the gap of 1.3 eV is HSE06's by our DFT code. These values leave out spin–orbit coupling, which narrows the ground state's gap by 0.02 eV.", "As the Fermi level rises through the gap, the defect's charge seems to go from +1 to −1. (+1/−1) isn't settled: at a charge of 0, not every starting structure settled in the search for a distortion that traps its hole. Whatever that state's energy, the charges +1 and −1 cross 0.33 eV above the valence-band top and 0.94 eV below the conduction-band bottom, so the acceptor level is at least that deep. The charge of +1 may not be stable at all, since the state at a charge of 0 may lie lower.", "Counting from the valence-band top, the study from r²SCAN+rVV10's energies, in the same gap, has (+1/−1) unsettled at 0.42 eV. Not all of that study's levels are settled.", "At a charge of −1, it has 2 Te at 2.02 to 2.14 Å, where Te had 1 Te at 2.85 Å, and lies 1.4 Å off the site, and one Te atom has moved 1.1 Å towards the defect's site. At a charge of +1, it has 2 Te at 1.99 to 2.15 Å, where Te had 1 Te at 2.85 Å, and lies 1.2 Å off the site.", "At a charge of −1, HSE06 leaves a force of 0.8 eV/Å, net of any in the perfect cell, on an atom, so that state might gain up to some tenths of an eV by relaxing.", "Not every starting structure settled in the search for a distortion that traps a hole at a charge of −1, so a lower state at a charge of 0 may have been missed.", "The remaining notes are on the crystal's structure and ground state.", "Learned potentials relaxed some other structures of this formula and put them higher, and DFT didn't calculate them, so one may still be lower."], "on_the_method": {"known_error": "Only two deep acceptors' levels were checked, which were 0.06 and 0.13 eV deeper than measured."}}, "run_times": {"this_property": ["Our DFT code, r²SCAN single point, 2 runs (20 atoms): 26 s (60 k-points) and 32 s (16 k-points) on 4 vCPUs.", "Our DFT code, r²SCAN single point with band energies, 2 runs (20 atoms, 36 k-points): 34 s (bands at 26 k-points) and 93 s (bands at 73 k-points) on 4 vCPUs (Intel Xeon 6975P-C).", "Our DFT code, HSE06 single point with band energies (20 atoms, 20 k-points, bands at 4 k-points): 6.3 min on 32 vCPUs (Intel Xeon).", "Our DFT code, r²SCAN single point with band energies (20 atoms, 32 k-points, bands at 4 k-points): 49 s on 4 vCPUs (Intel Xeon Platinum 8488C).", "Our DFT code, r²SCAN DFPT Γ-point phonons, permittivity and Born charges with their ground state (20 atoms, 36 k-points, 312-point k-mesh for the density and further k-points of its own for the field's response): 23 s on one H100 GPU.", "pydefect, finite-size charge corrections, 28 runs: 2 to 5 s each on 4 vCPUs, summing to 80 s.", "Its runs, timed or not, include those on the perfect crystal, and the semilocal search for the defect's structures."]}}